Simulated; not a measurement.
{"formula": "K2AgAs3Se6", "space_group": "P2_1/c", "property": "point defect", "of": {"defect": "Mn on As's site", "site_is_one_of": [["As", "4e", 0.2816, 0.0919, 0.6575], ["As", "4e", 0.3341, 0.558, 0.3699], ["As", "4e", 0.3863, 0.169, 0.5066]]}, "method": {"name": "r²SCAN+rVV10 supercell at one k-point, searched from several starting structures in PBEsol, corrected for its size, and set against HSE06's band edges", "program": "VASP 6.6.1, with our DFT code for the band edges and the permittivity, and pydefect 0.10.1 for the correction", "known_error": "Twenty-nine levels of Ti to Cu, nearly all in tetrahedral semiconductors, were 0.2 eV from measured ones on average, but both in gaps of over 3.5 eV were 0.8 too high; formation energies were 0.5 eV off for Schottky and Frenkel pairs, nearly all in halides, and a like calculation of neutral oxygen vacancies was 0.8 eV off."}, "notes": ["Charges from +4 to −4 were calculated, in a supercell of 96 atoms whose images lie 14.7 Å apart. There, at one mean-value k-point, away from Γ, VASP relaxed 61 defect structures with PBEsol, and then, with r²SCAN+rVV10, the best at each charge that the defect held. A relaxation stops, often at its first step in the second functional, once it is predicted to gain under 4 meV more in the first or 8 meV in the second, and that gain is counted. One that runs out of steps may have up to 50 meV left. The size correction (after Kumagai and Oba) uses a static permittivity of 8.9 to 11.8 by axis.", "Only the nearest neighbours are listed, so longer bonds may be left out.", "The remaining notes are on the crystal's structure and ground state.", "r²SCAN+rVV10 puts Cu's and Ag's filled d levels too high, so such a compound's gap is typically 0.6 to 1.1 eV too narrow, and can close."], "caution": "Some of these results are doubtful; see the notes after them.", "values": {"stable_charges": null, "transition_levels": null, "formation_energy_with_fermi_level_at_valence_band_top_eV": null, "formation_energy_with_fermi_level_in_mid_gap_eV": null}, "structure": {"cell": {"a": 12.598, "b": 7.504, "c": 17.93, "beta": 127.96}, "sites": [["K", "4e", 0.0846, 0.1175, 0.2399], ["K", "4e", 0.2813, 0.6331, 0.6133], ["Ag", "4e", 0.0266, 0.0097, 0.4269], ["As", "4e", 0.2816, 0.0919, 0.6575], ["As", "4e", 0.3341, 0.558, 0.3699], ["As", "4e", 0.3863, 0.169, 0.5066], ["Se", "4e", 0.0889, 0.2234, 0.056], ["Se", "4e", 0.1527, 0.6924, 0.229], ["Se", "4e", 0.2158, 0.0943, 0.9196], ["Se", "4e", 0.2522, 0.5844, 0.959], ["Se", "4e", 0.3839, 0.2098, 0.8142], ["Se", "4e", 0.4582, 0.2426, 0.6644]], "relaxed_in": "r²SCAN+rVV10", "starting_structure": "a measured one from the Crystallography Open Database"}, "ground_state": {"method": "r²SCAN+rVV10", "program": "our DFT code", "energy_above_hull_meV_per_atom": 0, "magnetic_order": "none"}, "notes_on_the_results": {"notes": ["The band edges are HSE06's, by our DFT code, 2.1 eV apart. Aligned by the mean electrostatic potential, HSE06's valence-band top lies 0.30 eV below r²SCAN+rVV10's, and its conduction-band bottom 0.27 eV above r²SCAN+rVV10's, whose gap is 1.57 eV with the supercell's settings. Unless it is said below, a deep level stays put while those edges move, so its depth changes by that edge's shift.", "The defect's levels aren't settled, since at a charge of 0 a run didn't finish or didn't settle, and at a charge of −4 the whole cell rearranged. Started from the same rearrangement, the perfect supercell gains nothing that matters in PBEsol, so the rearrangement is the defect's own, and reaches too far for this cell.", "The study goes on without counting those runs of the defect, so none of the numbers below is settled. As the Fermi level rises through the gap, the defect's charge goes from 0 to −1, then −3. (0/−1) lies 0.93 eV above the valence-band top and 1.20 eV below the conduction-band bottom. (−1/−3) lies 1.78 eV above the valence-band top and 0.35 eV below the conduction-band bottom. It takes more than one electron at once, but there the charge −2 lies 0.06 eV higher, so near that a negative U isn't shown.", "At a charge of 0, with four unpaired electrons and 92% of the atoms' spin on one Mn, it has 4 Se at 2.36 to 2.68 Å, where As had 3 Se at 2.35 to 2.49 Å, and lies 0.7 Å off the site. At a charge of −1, with five unpaired electrons and 96% of the atoms' spin on one Mn, it has 3 Se at 2.41 to 2.61 Å, where As had 3 Se at 2.35 to 2.49 Å, and lies 0.3 Å off the site. At a charge of −3, with five unpaired electrons and 95% of the atoms' spin on one Mn, it has 3 Se at 2.47 to 2.58 Å and 1 As at 2.62 Å, where As had 3 Se at 2.35 to 2.49 Å, and lies 0.3 Å off the site, and 2 As atoms have moved 1.0 Å off their sites.", "Formation energy, not settled: 0.93 eV with the Fermi level in mid-gap (1.07 eV at the valence-band top and −0.84 eV at the conduction-band bottom), under the conditions of growth that favour the defect most, with chemical potentials, counted from the elements at 0 K, of −1.77 eV for Mn and −0.24 eV for As, in equilibrium with solid Ag₂Se from the Materials Project, solid MnSe₂ (structure by analogy), solid K₂Mn₃Se₄ (structure by analogy) and solid K₅Ag₂As₃Se₉ from the Materials Project. Where the energy is below zero, the defect would form until it had moved the Fermi level.", "At a charge of 0 the defect can capture an electron from the conduction-band bottom, which frees 1.20 eV. Its luminescence isn't settled, since its levels aren't, so these numbers are only for information. The atoms then move, by 8.3 amu^½ Å in mass-weighted distance, and give 0.42 eV to phonons, so the emission peaks at 0.78 eV. Of that relaxation, 0.08 eV is the correction for the cell's size, mostly for the ions' polarisation beyond it. The motion and its forces are only those within the cell. By the forces that set off that motion, the phonons' mean energy is 16 meV, and so the Huang–Rhys factor is 27. That makes the band 0.19 eV wide at half its height in the cold, and 0.35 eV at 300 K. The two states' parabolas cross 0.37 eV up, which is the classical barrier to capture without light. Any error in HSE06's gap passes into these energies.", "At a charge of +4, +2, 0, −2 and −4 at least one starting structure didn't settle, or rearranged the whole cell, and is left out. It didn't settle on every site, so a lower one may have been missed. Where Mn has a partly filled d or f shell, its levels are less sure, since r²SCAN misplaces such a shell. At a charge of +2 a state with two unpaired electrons lay lowest in PBEsol, but had some of its charge in a band. So the one that was kept, with no unpaired electrons, may be an excited state, and that charge more stable than it seems.", "These further numbers aren't settled. Another state at a charge of −4 isn't counted, since the whole cell rearranged. If it is counted, then by r²SCAN+rVV10's own states, at +4, +2, +1, 0, −1, −2, −3 and −4, the uncounted state at a charge of −4 misses being stable by 0.51 eV."]}, "run_times": {"this_property": ["Our DFT code, r²SCAN single point, 2 runs (48 atoms): 25 s (12 k-points) and 40 s (32 k-points) on 16 vCPUs (Intel Xeon).", "Our DFT code, r²SCAN single point with band energies, 4 runs (48 atoms): from 31 s (18 k-points, bands at 4 k-points) to 2.2 min (12 k-points, bands at 55 k-points) on 16 vCPUs, summing to 5.6 min.", "Our DFT code, HSE06 single point with band energies (48 atoms, 4 k-points, bands at 3 k-points): 1.8 h on 32 vCPUs (Intel Xeon).", "Our DFT code, r²SCAN DFPT Γ-point phonons, permittivity and Born charges with their ground state (48 atoms, 12 k-points, further k-points of its own for the field's response): 22 min on 16 vCPUs (Intel Xeon).", "pydefect, finite-size charge corrections, 60 runs: 1 to 3 s each on 4 vCPUs, summing to 2.3 min.", "Its runs, timed or not, include those on the perfect crystal, and any on an element, but not those behind its hull of competing phases."]}}